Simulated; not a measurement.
{"formula": "MnAlPaO5", "space_group": "C2/c", "property": "band gap", "method": {"name": "HSE06, without phonons or spin–orbit coupling, but for the values that name the coupling", "program": "dft", "known_error": "In our tests on 44 magnetic insulators of 3d metals, HSE06 missed the measured gap, mostly an edge of absorption, by 0.7 eV on average, and was usually too wide."}, "notes": ["HSE06's band edges were sought on its k-mesh, at points where the ground state's bands lie at or near their edges, and where its own levels pointed to a narrower gap. So a place that symmetry doesn't fix is usually taken from those bands, and is only rough.", "Excitations within a partly filled d shell can absorb light far below this gap.", "That is with the moments along c, and is only an estimate, since a magnet's band edges may be other states in the two methods.", "Coordinates of k are in the reciprocal axes of the conventional cell.", "The remaining notes are on the crystal's structure and ground state.", "Few compounds of Pa have been made, so a missing competing phase is likelier than usual.", "r²SCAN+U can choose the wrong magnetic order, or give one to a crystal that really has none."], "values": {"band_gap_eV": 3.32, "gap_type": "indirect", "valence_top_at": "near k = (0.32, 0, 0.02)", "conduction_bottom_at": "zone-boundary point k = (0, 1, 0.5)", "least_direct_gap_eV": 3.42, "least_direct_gap_at": "near k = (0.33, 0, 0.06)", "band_gap_with_spin_orbit_eV": 3.14, "sizes_of_the_largest_moments_within_atomic_spheres_μB": {"Mn": 3.93}}, "structure": {"cell": {"a": 5.859, "b": 9.229, "c": 6.75, "beta": 100.32}, "sites": [["Mn", "4e", 0, 0.3264, 0.25], ["Al", "4a", 0, 0, 0], ["Pa", "4e", 0, 0.6645, 0.25], ["O", "4e", 0, 0.9041, 0.25], ["O", "8f", 0.1499, 0.1668, 0.1146], ["O", "8f", 0.184, 0.4164, 0.4982]], "relaxed_in": "r²SCAN+U (U = 1.7 eV on Mn)", "starting_structure": "a calculated one from the Alexandria database"}, "ground_state": {"method": "r²SCAN+U", "program": "dft", "energy_above_hull_meV_per_atom": 272, "band_gap_eV": 2.12, "band_gap_with_spin_orbit_eV": 1.94, "magnetic_order": "antiferromagnetic"}, "notes_on_the_results": {"notes": ["The gap with spin–orbit coupling is HSE06's, less the 0.18 eV that the coupling takes from the gap in r²SCAN+U on this structure."]}, "run_times": {"this_property": ["HSE06 single point with band energies (16 atoms, 45 k-points, bands at 8 k-points, spin-polarised): 5.1 min on 16 vCPUs (Intel Xeon)."]}}